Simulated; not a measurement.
{"formula": "ZrTiRh4Zn2", "space_group": "P4/mmm", "property": "optical response and colour of a metal", "method": {"name": "r²SCAN", "program": "dft", "known_error": "In our tests on 21 metals, its reflectance near 633 nm missed the measured one by 4 percentage points in the median, but by 19 to 28 in copper, TiN and AuAl₂, and in an earlier test by 38 in VN."}, "notes": ["The spectrum is that of independent particles, without local fields or spin–orbit coupling. The free electrons' damping isn't calculated, but taken as 0.1 eV. The transitions between bands are smeared by 0.1 eV, and their lifetimes, which would smooth peaks and dips, are left out.", "A reflectance is a flat surface's at normal incidence, and the colour is that of its mirror reflection in daylight. They and ε are means over polarisations. The film is free-standing and has that mean ε, and the sunlight is AM1.5G. The sphere is far smaller than the wavelength, and a value for a range is a mean over photon energy. The dip is the lowest clear local minimum from 390 to 750 nm, and its place is only rough.", "The lowest plasmon is taken as the first energy at which ε₁ rises through zero with an ε₂ under 2, or under 5 if that zero is sharp. The strongest peak of energy loss can lie far higher. Over 8 eV ε₁ often grazes zero, so the plasmon can be many eV wide, and another zero could have counted. Its energy hasn't been tested against measurement."], "structure": {"cell": {"a": 4.339, "c": 6.188}, "sites": [["Zr", "1a", 0, 0, 0], ["Ti", "1d", 0.5, 0.5, 0.5], ["Rh", "4i", 0, 0.5, 0.2605], ["Zn", "1b", 0, 0, 0.5], ["Zn", "1c", 0.5, 0.5, 0]], "relaxed_in": "r²SCAN", "starting_structure": "a calculated one from the Open Quantum Materials Database"}, "values": {"unscreened_plasma_energy_of_free_electrons_eV": 2.7, "least_unscreened_plasma_energy_over_polarisations_eV": 2.54, "polarisation_of_plasmon_and_onset": "along c", "lowest_plasmon_eV": 14.56, "interband_onset_eV": null, "reflectance_percent": {"450 nm": 52, "550 nm": 36, "633 nm": 52, "650 nm": 54}, "permittivity_at_633_nm": {"ε1": -0.71, "ε2": 17}, "dip_in_reflectance": {"wavelength_nm": 540, "reflectance_percent": 36}, "interband_ε2": {"0.5 eV": 59, "0.75 eV": 60, "1 eV": 45, "1.25 eV": 38, "1.5 eV": 30, "2 eV": 16, "3 eV": 21, "5 eV": 9.2}, "plasmonic_quality_−ε1/ε2_at_633_nm": 0.04, "colour_CIELAB": {"L*": 71, "a*": 13, "b*": -11, "C*": 17}, "sunlight_absorbed_by_an_opaque_piece_percent": 44, "daylight_through_a_10_nm_film_percent": 34, "width_of_hyperbolic_range_eV": 0.0, "absorption_of_a_small_sphere_in_water_um2_per_um3": {"400 to 700 nm": 11, "700 to 1350 nm": 4.4}, "mean_interband_ε2_from_800_to_2500_nm": 46}, "ground_state": {"method": "r²SCAN", "program": "dft", "energy_above_hull_meV_per_atom": 7, "magnetic_order": "none"}, "notes_on_the_results": {"notes": ["The free electrons' plasma energy is 2.70 eV (2.5 across c and 3.0 along c). The plasmon is given for light polarised along c, where the crystal conducts best. That polarisation's ε₁ first rises through zero at 0.37 eV, but with an ε₂ of 65 that is too damped to count as a plasmon. The lowest zero that is sharp, or has little loss, is the plasmon at 14.56 eV.", "Up to 8 eV, the mean ε₂ of the transitions between bands has a local peak of 26 at 3.5 eV. For light polarised along c, the ε₂ of the transitions between bands is already over 1 at 0.3 eV, the lowest energy that is looked at, so no onset is given. A clear window, in which it stays under 1 just above the plasmon, is looked for only where the plasmon lies under 5 eV.", "Between 0.5 and 5 eV, a small sphere of it in water absorbs with its most prominent peak at 2.13 eV, where its cross-section for each volume is 15 μm² per μm³ and ε is 2.6 + 12i for the polarisation that absorbs most. By 5 eV that cross-section has risen further, to 55. The sphere's plasmon needs ε₁ near −3.5 and a small ε₂.", "From 1.32 eV to 1.54 eV, ε₁ is negative for one polarisation and positive for another, and that is the widest of several such stretches. But to count as hyperbolic it has to be larger in size than ε₂ in both, and no such range is 0.05 eV wide. Within that stretch it comes nearest at 1.37 eV, where ε is 1.8 + 33i across c and −2.4 + 37i along c."]}, "run_times": {"this_property": ["r²SCAN single point with independent-particle optics (8 atoms, 490 k-points, 245-point k-mesh for the optics, 127 bands, k·p interpolation between the k-points): 60 s on 4 vCPUs (AMD EPYC)."]}}